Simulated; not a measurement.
{"formula": "VNi3", "space_group": "I4/mmm", "property": "core-level shift in X-ray photoemission", "of": {"line": "Ni 2p", "reference": "NiAl, in space group 221"}, "method": {"name": "r²SCAN without spin–orbit coupling, with a core electron lifted to the Fermi level on one atom in a supercell of 64 atoms, and the valence electrons relaxed (ΔSCF). Our own script subtracts the reference crystal's result", "program": "VASP 6.6.1", "known_error": "In our tests on 43 lines of metals it missed the measured shifts by 0.3 eV on average, and Pd's and Pt's in intermetallics were about 0.6 too high."}, "notes": ["The sites of Ni are numbered as the structure lists them, and a value without a site is the mean over its atoms.", "A positive shift is a higher binding energy than the reference's. The initial-state part is from the level's depth in the ground state, and the screening part is positive where the hole is screened less well than in the reference. Satellites, vibrations and surfaces are left out.", "The level's depth is from the crystal's own cell, and the screening part from two runs of the supercell with the same settings, with the hole and without. There the hole's atom is a species of its own, and the others may have softer PAW files.", "The reference was calculated at its measured structure."], "values": {"binding_energy_from_the_fermi_level_eV": 852.6, "binding_energy_shift_eV": -0.2, "initial_state_part_eV": 0.1, "screening_part_eV": -0.3, "binding_energy_from_the_fermi_level_by_site_eV": {"Ni1": 852.5, "Ni2": 852.64}, "binding_energy_shift_by_site_eV": {"Ni1": -0.3, "Ni2": -0.16}, "initial_state_part_by_site_eV": {"Ni1": 0.01, "Ni2": 0.14}, "screening_part_by_site_eV": {"Ni1": -0.31, "Ni2": -0.29}, "counted_from": "the Fermi level", "reference_counted_from": "the Fermi level"}, "structure": {"cell": {"a": 3.49, "c": 7.131}, "sites": [["V", "2a", 0, 0, 0], ["Ni", "2b", 0, 0, 0.5], ["Ni", "4d", 0, 0.5, 0.25]], "relaxed_in": "r²SCAN", "starting_structure": "a measured one from the Crystallography Open Database"}, "ground_state": {"method": "r²SCAN", "program": "our DFT code", "energy_above_hull_meV_per_atom": 0, "magnetic_order": "none"}, "run_times": {"this_property": ["VASP, r²SCAN ground state with its core levels, 2 runs: 33 s (2 atoms, 8,788 k-points) and 1.8 min (4 atoms, 4,800 k-points) on 16 vCPUs.", "VASP, r²SCAN ΔSCF core-level binding energy from a ground state and a core-hole run, 3 runs: from 3.7 min (32 atoms, 4×4×4 k-mesh) to 44 min (64 atoms, 75 k-points) on 16 vCPUs (AMD EPYC), summing to 91 min.", "Together these used 25 vCPU-hours.", "Its runs, timed or not, include those on its reference."]}}